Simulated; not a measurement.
{"formula": "LaYPtZn", "space_group": "Amm2", "property": "orbital make-up of the electronic states", "method": {"name": "r²SCAN, with Löwdin's projections of the states", "program": "our DFT code", "known_error": "In our tests on 61 crystals, our DFT code and VASP agreed within 0.05 eV on a centre and 1 point on a share nine times in ten, but another choice of orbitals often changes a share by 10 to 60% of itself, and typically moves a centre by 0.1 eV, or by 0.3 for an early metal's d and 0.7 for a metal's p."}, "notes": ["Our DFT code projects the states on free atoms' orbitals, made orthogonal by Löwdin's method, and our own script averages over energy, so counts and shares are approximate.", "A shell's centre is the mean energy of the middle 80% of its filled states, over all its element's atoms, and its marks are the means around their 10% and 90% points. Its count includes its share of the bonds, so a formally empty shell has one too.", "In our tests against measurement (in arXiv:1505.05245 and arXiv:2007.11150), r²SCAN put the d states of Zn and Cd 1.6 to 3.2 eV too high.", "Energies are from the Fermi level, and states are counted down to −12 eV, or −17 for La 5d, Y 4d and Zn 3d. A shell may have gaps between its marks, so its centre is a mean and needn't be a level. Weight in a distant band can pull a mark far out, and the centre too.", "Densities of states are of both spins, and are converged to about 5%, except beside narrow peaks and in dips. Those at the Fermi level are averaged over about 0.1 eV, so beside a steep edge they take in its tail.", "The rest of the states lies in shells that aren't named, such as most elements' outer s, or in no orbital, as between the atoms. Most metals' empty p shells aren't projected on, so their neighbours' counts and shares take in part of that weight.", "The d shells of La and Y are wide enough to take in part of the neighbours' states, so their weight in the filled states and at the Fermi level can be too high.", "The f shell of La is empty in the free atom, so its count is mixed in from other states, and its weight in the filled states and at the Fermi level depends much on the projection.", "These states are calculated without spin–orbit coupling, which would split Pt 5d."], "values": {"filled_shells": {"La 5d": {"electrons_per_atom": 2.5, "centre_eV": -2.03, "lower_mark_eV": -4.8, "upper_mark_eV": -0.2}, "La 4f": {"electrons_per_atom": 0.2, "centre_eV": -1.77, "lower_mark_eV": -4.3, "upper_mark_eV": -0.1}, "Y 4d": {"electrons_per_atom": 2.0, "centre_eV": -1.99, "lower_mark_eV": -4.7, "upper_mark_eV": -0.2}, "Pt 5d": {"electrons_per_atom": 9.0, "centre_eV": -3.4, "lower_mark_eV": -4.1, "upper_mark_eV": -2.6}, "Zn 3d": {"electrons_per_atom": 9.9, "centre_eV": -7.41, "lower_mark_eV": -7.5, "upper_mark_eV": -7.3}}, "states_at_the_fermi_level_per_eV_per_atom": 0.88, "mean_states_per_eV_per_atom_in_ranges_from_the_fermi_level": {"−1.5 to 0 eV": 0.61, "−0.3 to 0 eV": 0.84, "0 to 0.3 eV": 0.84, "0 to 1.5 eV": 1.02}, "shares_at_the_fermi_level_percent": {"La 5d": 37, "Y 4d": 28, "La 4f": 4, "Pt 5d": 4, "the rest": 27}, "states_at_the_fermi_level_per_eV_per_atom_of_its_element": {"La 5d": 1.31, "La 4f": 0.14, "Y 4d": 0.98, "Pt 5d": 0.14, "Zn 3d": 0.013}}, "structure": {"cell": {"a": 4.529, "b": 4.003, "c": 10.822}, "sites": [["La", "2a", 0, 0, 0], ["Y", "2b", 0.5, 0, 0.2793], ["Pt", "2a", 0, 0, 0.7173], ["Zn", "2b", 0.5, 0, 0.5734]], "relaxed_in": "r²SCAN", "starting_structure": "a calculated one from the Alexandria database"}, "ground_state": {"method": "r²SCAN", "program": "our DFT code", "energy_above_hull_meV_per_atom": 60, "magnetic_order": "none"}, "notes_on_the_results": {"notes": ["Within 1.5 eV of the Fermi level the density of states, per eV and atom and averaged over about 0.1 eV, is highest (1.36) at +1.30 eV. Within 1.5 eV of the Fermi level it is lowest (0.28) at the lower end of that range."]}, "run_times": {"this_property": ["Our DFT code, r²SCAN single point with density of states (4 atoms, 800 k-points, 4,860-point k-mesh for the density of states): 16 s on 16 vCPUs (AMD EPYC)."]}}